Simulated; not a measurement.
{"formula": "Cr3GeC2", "space_group": "P6_3/mmc", "property": "magnetic moments under pressure", "method": {"name": "r²SCAN, from cells of slightly less and more volume with the shape and atoms relaxed, at 0 K", "program": "dft", "known_error": "In our tests of r²SCAN on three strongly magnetic metals, the net moment's fall with pressure was within 12% of the measured one in two of them, but three times too small in YFe₂, and in 29 crystals whose d ln m/d ln V was 1 or more, another meta-GGA found no magnetic order in half, and typically differed by a factor of two in the rest."}, "notes": ["r²SCAN can give V, Cr or Mn moments that are too large, or that the real metal lacks, and may then make it far too soft. In one test, on ten metals in which a third or more of the atoms were of those elements and had at least 1 μB, three bulk moduli were 24 to 43% below the measured ones, and the rest within 18%.", "The remaining notes are on the crystal's structure and ground state.", "r²SCAN puts the magnetic metals Cr, Fe and Co too low in energy beside many of their compounds, so one that has been made can seem unstable, most of all where that element is among its competing phases.", "r²SCAN can give a metal moments that are too large, or that the real one lacks, and can choose the wrong order."], "structure": {"cell": {"a": 3.006, "c": 16.739}, "sites": [["Cr", "2a", 0, 0, 0], ["Cr", "4f", "1/3", "2/3", 0.1295], ["Ge", "2b", 0, 0, 0.25], ["C", "4f", "1/3", "2/3", 0.5721]], "relaxed_in": "r²SCAN", "starting_structure": "a calculated one from the Open Quantum Materials Database"}, "values": {"log_moment_slope_with_log_volume": 1.45, "hydrostatic_bulk_modulus_GPa": 148}, "ground_state": {"method": "r²SCAN", "program": "dft", "energy_above_hull_meV_per_atom": 15, "magnetic_order": "ferrimagnetic"}, "notes_on_the_results": {"notes": ["With 2% less and more volume (steps of 0.02 in ln V), and the shape and atoms relaxed, in the same magnetic order, the pressure changes by +3.16 and −2.75 GPa, which is a bulk modulus of 148 GPa. Each 1% of volume changes a by 0.33% and c by 0.35%.", "The integral of the spin density's size, which is 1.21 μB per atom, changes by −2.94% when squeezed and by +2.85% when stretched, so d ln m/d ln V is 1.45. The net moment changes by −0.033 and +0.041 μB per formula unit."]}, "run_times": {"this_property": ["r²SCAN relaxation in a fixed cell, 7 runs (12 atoms, 768 k-points, spin-polarised): from 25 s to 33 s (both of those: 3 steps) on 16 vCPUs (Intel Xeon), summing to 3.3 min."]}}